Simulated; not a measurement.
{"formula": "Mg2TaMoO6", "space_group": "R3", "property": "spontaneous polarisation and its reversal", "method": {"name": "r²SCAN+U (U = 2.7 eV on Mo), by the Berry phase along a path from a relaxed non-polar structure, at 0 K", "program": "Our DFT code, with our own scripts for that structure, the path, the branch and the barrier", "known_error": "In our tests on 22 ferroelectric phases, the polarisation at 0 K was typically 28% from the one measured at finite temperature and usually too high, by half or more in all five with barriers under 5 meV per atom. At worst it was 6.6 times the measured one in SrBi₂Ta₂O₉ and 3.5 times in Sn₂P₂S₆, or 1.9 and 2.3 times other published values, which we took up only after seeing those misses. No measurement tests the barrier or the field."}, "notes": ["The polarisation is the change from the reference, a non-polar structure halfway to the reversed crystal, on the one branch that the Berry phase follows over 10 points of a path from there to the crystal, which are interpolated and not relaxed. It is the charge that this route carries, and one that moves other atoms, or turns whole molecules, can give another size or the opposite sign.", "The reference was relaxed with its symmetry held, and is given with its own axes, origin and order of sites.", "The shifts of the crystal's sites run from the reference to the crystal, and are measured from the mean of the O atoms.", "The ideal field comes from the path's steepest slope of the energy against the polarisation, with the whole crystal turning over at once. Real crystals switch at far lower fields, by moving the walls between domains, if they don't break down first.", "Of six far references that were found, DFT was given only the two that a learned potential, PET-OMat, chose after relaxing each itself. No value here is the potential's.", "References were sought only in the cell of the crystal's magnetic order. An antipolar order that needs a larger cell wasn't tried, and could lie far lower, even below the crystal.", "The values leave out spin–orbit coupling.", "The remaining notes are on the crystal's structure and ground state.", "In r²SCAN+U, our DFT code puts Mo₂O₃, of which our lists have no measured sample, 0.2 eV per Mo below a mixture of Mo and MoO₂, with the metal at its fitted energy. VASP, whose U acts on other orbitals, puts it 0.1 eV above. So the energy of a reaction in which trivalent Mo changes its valence is unsure by a few tenths of an eV per Mo, which can bear on the energy above the hull.", "The gap in r²SCAN+U may be too narrow, but a U on Mo or W can also open a gap in a crystal that is really a metal.", "r²SCAN+U can choose the wrong magnetic order, or give one to a crystal that really has none."], "caution": "Some of these results are doubtful; see the notes after them.", "structure": {"cell": {"a": 5.223, "c": 14.1}, "sites": [["Mg", "3a", 0, 0, 0], ["Mg", "3a", 0, 0, 0.4965], ["Ta", "3a", 0, 0, 0.2049], ["Mo", "3a", 0, 0, 0.7043], ["O", "9b", 0.0284, 0.3404, 0.2725], ["O", "9b", 0.0405, 0.6694, 0.7772]], "relaxed_in": "r²SCAN+U (U = 2.7 eV on Mo)", "starting_structure": "a calculated one from the Alexandria database"}, "values": {"spontaneous_polarisation_μC_per_cm2": 66.5, "switching_barrier_upper_bound_meV_per_atom": 60.8, "polar_well_depth_upper_bound_meV_per_atom": 26.9, "ideal_switching_field_upper_bound_MV_per_cm": 47.9, "its_components_along_the_axes_μC_per_cm2": {"c": 66.5}, "quanta_between_branches_μC_per_cm2": {"c": 203}, "shifts_along_the_polarisation_Å": {"Mg1": 0.2, "Mg2": 1.4, "Ta": 0.19, "Mo": 0.18, "O1": -0.09, "O2": 0.09}, "reference_band_gap_eV": 3.05, "reference_energy_above_the_crystal_meV_per_atom": 26.9, "reference_structure": {"space_group": "R-3", "cell": {"a": 5.295, "c": 14.02}, "sites": [["Mg", "6c", 0, 0, 0.206], ["Ta", "3a", 0, 0, 0], ["Mo", "3b", 0, 0, 0.5], ["O", "18f", 0.0133, 0.3025, 0.0875]]}}, "ground_state": {"method": "r²SCAN+U", "program": "our DFT code", "energy_above_hull_meV_per_atom": 25, "magnetic_order": "antiferromagnetic"}, "notes_on_the_results": {"notes": ["The path has a hump, 47% of the way from the crystal to the reference. It may be far smaller or absent on a better path, and another route could be easier. Without the hump, the barrier would be the reference's own height.", "The path has a gap at every point that was calculated.", "Another reference, in space group R32, lies 401 meV per atom above the crystal. Its unrelaxed path's barrier is 401 meV per atom. By that route the polarisation would be 137 μC/cm² along −c, since other atoms end in other places, and so more or less charge is carried across the crystal.", "The search went on to far references, which take a large shear, or a shift of over 1.2 Å for some atom or 0.56 Å as a root mean square. Their paths' values are printed only for comparison, since a real crystal may well not switch by so long a route.", "A far one, in space group R-3m, lies 383 meV per atom above the crystal. Its unrelaxed path's barrier is 383 meV per atom, and it carries 66.5 μC/cm².", "A far one, in space group C2/m, lies 323 meV per atom above the crystal. It gives no polarisation, since the moments change on the way to it."]}, "run_times": {"this_property": ["Our DFT code, r²SCAN+U relaxation, 6 runs (20 atoms, spin-polarised): from 9 s (49 k-points, 2 steps) to 58 s (60 k-points, 15 steps) on 16 vCPUs (AMD EPYC), summing to 2.1 min.", "Our DFT code, r²SCAN+U single point, 4 runs (20 atoms, 196 k-points, spin-polarised): 11 to 38 s each on 16 vCPUs, summing to 80 s.", "Our DFT code, r²SCAN+U single point with band energies, 9 runs (20 atoms, 196 k-points, spin-polarised): from 14 s (bands at 8 k-points) to 32 s (bands at 46 k-points) on 16 vCPUs (AMD EPYC), summing to 3.3 min.", "Our DFT code, r²SCAN+U single point with Berry-phase polarisation, 36 runs (20 atoms, 5×5×5 k-mesh, spin-polarised): 9 to 26 s each on 16 vCPUs (AMD EPYC), summing to 8.4 min.", "Our DFT code, r²SCAN+U single point with Berry-phase polarisation (20 atoms, 5×5×5 k-mesh, spin-polarised): 42 s on 4 vCPUs (Intel Xeon).", "The learned potential PET-OMat, screening of polarisation-switching paths (20 atoms, 6 paths): 50 s on 4 vCPUs (AMD EPYC).", "Together these used 4.1 vCPU-hours."]}}